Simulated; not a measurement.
{"step": "Mo(OH)Cl4* → MoOCl4* + H*", "face": "Mo(111)", "about": "Part of a network of reactions for the thermal atomic layer deposition of Mo on itself. The slab was cut from the crystal at rev-vdW-DF2's lattice (a = 3.149 Å), and is 9.7 Å thick, with its lowest 50% of atoms held. In rev-vdW-DF2 its surface energy is 8% above that of the lowest face that was tried, (110). In rev-vdW-DF2's tests of this slab with Cl, CO and an adatom, a finer k-mesh than the energies' moved an energy of adsorption by up to 0.03 eV (1.5%), a wider cell (where the site was the same) by 0.010 eV (0.6%), and more held layers by 0.06 eV (3.7%), where the percentages are of those energies' mean size.", "method": "Plane-wave PAW DFT in our DFT code. rev-vdW-DF2 made the structures and vibrations, from starts that learned potentials proposed, and r²SCAN+rVV10, optB88-vdW and RPBE are single points on those structures. optB88-vdW is close kin to rev-vdW-DF2, so their agreement shows little, and RPBE has no dispersion, so it binds large fragments too weakly. A star marks what is adsorbed. Each fragment is alone in its cell on a clean face, where a film that grows is crowded and rough. Energies are electronic, with no zero-point energy unless they say so. The slab is Mo84, with its lowest 42 atoms held, in a cell of 1.20 nm² by 27.5 Å, with a dipole correction. Its k-mesh is 2×2 shifted for structures and 3×3 shifted for energies, which are extrapolated from a Gaussian smearing of 0.2 eV. Each energy had a search for lower electronic states. rev-vdW-DF2's also tested for a magnet, and the other methods have spin only where it found one. Wavenumbers are with the slab held still, so by the reduced mass the stretch of a bond to one of its atoms is too low, by up to about half where that atom is much the lighter. Reactants and products are each at their lowest found, and apart, from runs that aren't among those timed here. For a metal complex that any cycle doses, a whole silane, H2, O2, O3 and N2O, that is only among the forms in which it lands from the gas. Atoms count as bonded within 1.22 times the sum of their covalent radii plus 0.1 Å, and hollows of different stacking aren't told apart.", "search": "The learned potential PET-MAD began 18 scans and 40 guesses with the bonds half made, and refined the lowest, which it also tried at 24 other places. Another learned potential climbed from 32 copies of the lowest tops. DFT tried 4 of the lowest paths, and a lower one may exist. Moves between sites and conformers are taken to be faster than the step. One calculator jumped between all these structures, which is the likely cause of any warning on its trajectory's energy.", "known_errors": ["Against 15 barriers of small molecules on Ru, Rh, Ir and NiAl, derived from measurements (three are those of functionals that match molecular beams, one of them RPBE), the mean absolute error was 0.41 eV (46% of the mean size) in rev-vdW-DF2, 0.50 (55%) in r²SCAN+rVV10, 0.35 (39%) in optB88-vdW and 0.16 (18%) in RPBE. On average rev-vdW-DF2 put the 7 from the gas 0.56 eV (77%) too low, the 5 splittings on the surface 0.29 eV (31%) too low and the 3 recombinations 0.28 eV (22%) too high. In rev-vdW-DF2, 29 differences between them of over 0.2 eV (0.87 on average) were 58% off, and 86% had the right sign. So rev-vdW-DF2 missed our pass mark (0.2 eV and 25%, with differences under 50% off and 85% right in sign). RPBE met it. Trends between faces are barely tested. No measured case had a halogen, a precursor or a large ligand, or was on Mo or a silicide.", "In all 26 whole reactions that were checked against tabulated enthalpies (of metal halides, carbonyls and RuO₄), all four methods put the way from the gaseous precursor to the film too far uphill, by a mean 1.6 to 1.9 eV a molecule (47% to 57% of the mean size). Their spread doesn't show this error, and how it's shared among the steps is unknown.", "A random 162 steps were searched again on PET-MAD alone, about three times as hard and from another seed. In rev-vdW-DF2 its top was over 0.1 eV lower (about 14% of a typical barrier) in 24, and that much higher in 11. Only 10 of the lower ones were converged saddles that lead to the products, and those were at most 0.5 eV lower.", "As a test of the program alone, VASP made r²SCAN+rVV10 single points on the same structures for 1099 steps of smaller fragments without spin. Its barriers differed from our DFT code's by a mean 0.004 eV (0.6% of their mean size), and by at most 0.03."], "outcome": "On the lowest proposed path DFT couldn't converge this step's saddle, so the barrier is only an estimate, which may be too high or too low. The top is no stationary point: DFT relaxed it with its reacting coordinates held where PET-MAD's path was highest, and with springs on any other bond within the adsorbate that was about to part. ", "in_rev-vdW-DF2": {"apart": {"Mo(OH)Cl4*": "Mo to 7 Mo; Cl to 2 Mo (×3); O to 1 Mo", "H*": "H to 2 Mo"}, "at_the_top": {"bonds_to_the_slab_Å": {"Mo1–Mo(s)": [2.81, 2.85, 2.95, 2.96, 3.32, 3.44], "Cl2–Mo(s)": [2.49, 2.57], "Cl3–Mo(s)": [2.48, 2.55], "Cl5–Mo(s)": [2.49, 2.55], "O6–Mo(s)": [1.93], "H7–Mo(s)": [1.9]}, "own_bonds_Å": {"Mo1–Cl2": 2.5, "Mo1–Cl3": 2.58, "Mo1–Cl4": 2.38, "Mo1–Cl5": 2.69, "Mo1–O6": 2.06}, "bader_charge_e": -1.97, "bader_charges_e": {"Mo1": 1.09, "Cl2": -0.54, "Cl3": -0.58, "Cl4": -0.52, "Cl5": -0.58, "O6": -0.91, "H7": 0.08}, "work_function_eV": {"clean": 4.27, "with_it": 5.17}, "d_band_centre_of_the_bonded_atoms_when_clean_eV": -0.17, "largest_move_of_a_slab_atom_Å": 0.22, "wavenumbers_cm-1": "1466i 46 67 112 123 130 138 149 161 175 184 214 233 251 260 271 313 398 604 670 1333", "structure_Å": "Mo1 0.00 0.00 1.42; Cl2 1.73 -1.77 1.76; Cl3 -2.09 1.48 1.78; Cl4 0.13 0.26 3.79; Cl5 1.95 1.83 1.74; O6 -1.22 -1.58 1.92; H7 -0.59 -2.53 1.13; Mo(s) -0.12 0.35 -1.50; Mo(s) 0.73 -2.04 -0.59; Mo(s) -2.63 0.83 -0.63; Mo(s) -1.94 -1.65 0.14; Mo(s) 2.49 -0.06 0.11; Mo(s) -0.97 2.88 0.07; Mo(s) 1.58 2.34 -0.66"}}, "notes": ["MoOCl4* has no energy, as it relaxed to MoOCl* + 3 Cl*.", "Past the top further bonds part, to give MoOCl2* + 2 Cl* + H*, so the path doesn't end at the equation's products, and any backward rate follows only from detailed balance."], "run_times": ["a search for a fragment's poses with the learned potential PET-MAD (91 atoms): 1,163 s on 16 vCPUs (Intel Xeon).", "a search for a step's saddles with the learned potential PET-MAD (91 atoms): 1,108 s on 16 vCPUs (AMD EPYC).", "rev-vdW-DF2 search for a saddle and its ends in our DFT code, with the learned potential PET-MAD choosing the steps, 2 runs (91 atoms): 550 to 7,695 s each on 16 vCPUs (AMD EPYC).", "rev-vdW-DF2 relaxation of a slab in our DFT code (84 atoms): 71 s on 16 vCPUs (Intel Xeon).", "rev-vdW-DF2 single point on a slab in our DFT code, with a search for lower electronic states, 3 runs (84 to 91 atoms): 73 to 595 s each on 16 vCPUs (AMD EPYC, Intel Xeon).", "r²SCAN+rVV10 single point on a slab in our DFT code, with a search for lower electronic states, 2 runs (84 to 91 atoms): 220 to 749 s each on 16 vCPUs (AMD EPYC, Intel Xeon).", "optB88-vdW single point on a slab in our DFT code, with a search for lower electronic states, 2 runs (84 to 91 atoms): 70 to 97 s each on 16 vCPUs (AMD EPYC, Intel Xeon).", "RPBE single point on a slab in our DFT code, with a search for lower electronic states, 2 runs (84 to 91 atoms): 80 to 103 s each on 16 vCPUs (AMD EPYC).", "searches for saddles and their ends with a learned potential, and not DFT (91 atoms): 25 s on one shared H100.", "rev-vdW-DF2 force constants of an adsorbate by finite differences in our DFT code, 2 runs (91 atoms): 515 to 1,891 s each on 16 vCPUs (Intel Xeon)."]}